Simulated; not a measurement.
{"material": "amorphous Zr₃₂Ta₂₇Al₂₆Hf₁₅ oxide", "nominal_atomic_percent": {"Al": 8.65, "Hf": 4.99, "O": 66.72, "Ta": 8.99, "Zr": 10.65}, "how_its_cells_were_made": "The learned potential PET-MAD-S 1.6 cooled 6 melts of about 102 atoms (starting temperature 4200 to 4500 K) at 92 to 99 K/ps, with its pressure corrected to DFT's, to 45% of their starting temperature, and then to 300 K in a few ps. VASP, in r²SCAN+rVV10 without spin, then relaxed each glass's atoms and volume at 0 K. Springs kept the hot anions from pairing. So fast a quench leaves more disorder than a real glass has, and the composition may really crystallise or unmix.", "cell": "Number 1 of 6. One cell's values scatter about the glass's.", "atoms_in_the_cell": {"Al": 9, "Hf": 5, "O": 68, "Ta": 9, "Zr": 11}, "structure": {"method": "A learned potential's quench, last relaxed in r²SCAN+rVV10 by our DFT code.", "cubic_cell_side_angstrom": 10.89, "positions_angstrom": {"Al": [[8.25, 7.16, 0.8], [0.46, 2.84, 9.4], [5.05, 4.93, 7.58], [2.07, 4.87, 7.66], [7.88, 6.03, 7.53], [9.33, 0.58, 9.28], [5.04, 6.9, 0.89], [6.79, 4.87, 10.24], [7.21, 1.61, 2.87]], "Hf": [[8.01, 1.18, 5.99], [9.29, 10.24, 3.37], [8.39, 8.03, 5.41], [3.5, 4.19, 10.63], [4.78, 1.62, 5.58]], "O": [[10.44, 10.22, 9.73], [0.64, 3.91, 8.01], [9.27, 0.51, 7.51], [4.75, 2.7, 9.69], [8.87, 1.34, 4.0], [7.67, 0.45, 10.02], [9.47, 5.36, 7.81], [10.65, 7.24, 9.65], [4.15, 6.6, 2.36], [8.18, 5.59, 0.07], [7.77, 3.29, 2.48], [6.3, 9.03, 9.25], [3.58, 4.74, 8.52], [10.24, 6.36, 5.61], [9.85, 2.08, 9.98], [4.5, 6.2, 6.49], [9.6, 8.27, 3.82], [5.08, 3.68, 6.34], [5.58, 1.67, 2.07], [3.95, 0.47, 4.12], [3.81, 8.95, 7.49], [7.13, 2.2, 7.73], [5.0, 10.32, 0.6], [4.04, 8.0, 10.89], [6.61, 2.07, 4.59], [6.35, 8.36, 6.5], [1.47, 8.55, 4.31], [2.29, 5.67, 10.76], [4.04, 8.3, 4.75], [6.56, 5.3, 8.49], [10.2, 4.89, 1.81], [2.07, 4.2, 6.05], [7.3, 6.09, 5.89], [1.51, 6.56, 7.44], [10.28, 2.2, 1.97], [8.36, 5.76, 3.49], [3.36, 3.43, 1.56], [2.08, 10.33, 5.91], [3.45, 1.54, 6.99], [8.48, 10.07, 5.34], [8.67, 7.7, 7.5], [7.67, 10.82, 2.15], [0.11, 0.1, 4.26], [2.97, 9.12, 2.43], [5.27, 5.34, 0.07], [1.03, 1.25, 8.28], [8.57, 8.69, 10.82], [2.78, 0.47, 1.61], [9.92, 7.34, 1.41], [2.15, 2.76, 10.0], [4.06, 2.95, 4.1], [10.79, 4.08, 4.18], [6.14, 0.19, 6.38], [2.72, 10.47, 9.78], [1.76, 1.81, 3.51], [10.77, 4.24, 10.44], [8.52, 3.51, 5.79], [2.53, 6.35, 4.77], [5.54, 5.45, 4.17], [10.5, 10.13, 1.75], [1.43, 8.51, 0.36], [1.25, 6.43, 2.36], [5.17, 0.42, 8.78], [6.89, 8.03, 4.04], [6.59, 7.72, 1.13], [10.73, 2.08, 5.85], [0.29, 8.83, 7.05], [7.3, 3.2, 10.46]], "Ta": [[10.53, 9.05, 0.26], [5.56, 7.22, 5.05], [10.55, 7.17, 7.79], [10.84, 2.18, 3.75], [2.65, 7.35, 3.16], [5.52, 9.62, 7.71], [3.2, 9.59, 0.46], [3.79, 1.86, 2.46], [6.43, 1.81, 9.34]], "Zr": [[3.14, 1.32, 8.9], [0.4, 0.27, 6.72], [2.34, 8.22, 6.19], [9.24, 3.48, 0.77], [3.69, 4.65, 5.04], [6.83, 9.76, 0.36], [2.12, 10.51, 3.77], [10.27, 6.2, 3.44], [0.44, 5.96, 0.39], [10.41, 4.17, 6.26], [7.31, 4.33, 4.3]]}}, "density": {"method": "The volume that VASP's r²SCAN+rVV10 gave after the learned potential's quench.", "known_error": "It was 4% from the measured density (root mean square) in 45 oxide glasses and dense films.", "g_per_cm3": 6.24}, "thermal_conductivity": {"method": "Calculated by the harmonic theory of Allen and Feldman, in r²SCAN+rVV10 without spin, by our plane-wave PAW DFT code. That relaxed the cell's atoms again at its volume, to 0.003 eV/Å, and found its force constants by perturbation theory, at 500 eV and Γ. They were interpolated to 4×4×4 wavevectors, with the long-ranged forces of the Born charges. A mode's diffusivity sums its couplings to the others by the heat flux, and we gave that sum's delta function a Gaussian's standard deviation of 1.2 meV, which is four spacings of the lower half of the modes. The modes have Bose–Einstein statistics, and the structure is frozen at every temperature. Anharmonicity, the long free paths of sound waves, any electrons' heat and a film's interfaces are left out.", "known_error": "It usually reads low, and it failed its check on films. For about 55 bulk oxide glasses at room temperature, it gave a median 0.8 of the measured value, and 0.65 to 1.1 for eight in ten. About a quarter of those were measured as diffusivities, which we multiplied by our own heat capacities. For 19 oxide and nitride films the median was 0.8 too, but that range was 0.5 to 1.6, and it predicted the changes between one laboratory's films no better than assuming none. In–Zn and In–Ga–Zn oxides read 0.45 to 0.75, and no oxide of Hf or Zr could be checked. Other temperatures are nearly unchecked, and the cold values can be much lower still, as Si₃N₄'s was at 100 K.", "at_300_k_w_per_m_k": 0.789, "along_x_y_and_z_at_300_k_w_per_m_k": [0.801, 0.821, 0.745], "by_temperature_w_per_m_k": {"100 K": 0.373, "150 K": 0.526, "200 K": 0.641, "250 K": 0.726, "300 K": 0.789, "400 K": 0.872, "500 K": 0.92, "600 K": 0.949}}, "dielectric_response": {"method": "Perturbation theory in r²SCAN+rVV10 by our DFT code, on a shifted 2×2×2 mesh, with the ions' part from the harmonic modes at Γ. One soft mode can dominate that part in a cell.", "known_error": "These weren't themselves checked against measurements. In 356 oxide cells both constants were a median 2% above those of a method in VASP, whose static constant erred by about 25% against measured oxides. That one was 1.6 to 1.8 times too high for five of nine films with much La or Zr, and only 0.4 to 0.6 of the four highest measured constants, those of Nb₂O₅, SrTa₂O₆, LaLuO₃ and a bismuth borate.", "electronic_dielectric_constant": 4.04, "static_dielectric_constant": 17.0, "mean_born_charges_e": {"Al": 2.96, "Hf": 5.06, "O": -2.34, "Ta": 5.62, "Zr": 5.14}}, "run_times": ["r²SCAN+rVV10 relaxation, perturbation theory with a field and Allen–Feldman sums in our DFT code (102 atoms): 550 s on 16 vCPUs (AMD EPYC)."]}